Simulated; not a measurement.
{"formula": "La8Ga2Sn", "space_group": "C2/m", "property": "optical response and colour of a metal", "method": {"name": "r²SCAN", "program": "dft", "known_error": "In our tests on 21 metals, its reflectance near 633 nm missed the measured one by 4 percentage points in the median, but by 19 to 28 in copper, TiN and AuAl₂, and in an earlier test by 38 in VN."}, "notes": ["The spectrum is that of independent particles, without local fields or spin–orbit coupling. The free electrons' damping isn't calculated, but taken as 0.1 eV. The transitions between bands are smeared by 0.1 eV, and their lifetimes, which would smooth peaks and dips, are left out.", "A reflectance is a flat surface's at normal incidence, and the colour is that of its mirror reflection in daylight. They and ε are means over polarisations. The film is free-standing and has that mean ε, and the sunlight is AM1.5G. The sphere is far smaller than the wavelength, and a value for a range is a mean over photon energy.", "r²SCAN misplaces the f levels of La, so the transitions from or to them are unreliable.", "The lowest plasmon is taken as the first energy at which ε₁ rises through zero with an ε₂ under 2, or under 5 if that zero is sharp. The strongest peak of energy loss can lie far higher. Over 8 eV ε₁ often grazes zero, so the plasmon can be many eV wide, and another zero could have counted. Its energy hasn't been tested against measurement."], "structure": {"cell": {"a": 17.955, "b": 4.939, "c": 8.305, "beta": 111.44}, "sites": [["La", "4i", 0.1119, 0, 0.4415], ["La", "4i", 0.1718, 0, 0.9282], ["La", "4i", 0.338, 0, 0.7453], ["La", "4i", 0.4459, 0, 0.2577], ["Ga", "4i", 0.2828, 0, 0.3212], ["Sn", "2a", 0, 0, 0]], "relaxed_in": "r²SCAN", "starting_structure": "a calculated one from the Alexandria database"}, "values": {"unscreened_plasma_energy_of_free_electrons_eV": 2.12, "least_unscreened_plasma_energy_over_polarisations_eV": 1.85, "polarisation_of_plasmon_and_onset": "in the direction in which the crystal conducts best", "lowest_plasmon_eV": 10.63, "interband_onset_eV": null, "reflectance_percent": {"450 nm": 62, "550 nm": 62, "633 nm": 63, "650 nm": 63}, "permittivity_at_633_nm": {"ε1": -7.2, "ε2": 24}, "interband_ε2": {"0.5 eV": 85, "0.75 eV": 59, "1 eV": 47, "1.25 eV": 39, "1.5 eV": 34, "2 eV": 23, "3 eV": 11, "5 eV": 5.5}, "plasmonic_quality_−ε1/ε2_at_633_nm": 0.3, "colour_CIELAB": {"L*": 83, "a*": 0, "b*": 0, "C*": 0}, "sunlight_absorbed_by_an_opaque_piece_percent": 36, "daylight_through_a_10_nm_film_percent": 20, "width_of_hyperbolic_range_eV": 0.0, "absorption_of_a_small_sphere_in_water_um2_per_um3": {"400 to 700 nm": 15, "700 to 1350 nm": 3.9}, "mean_interband_ε2_from_800_to_2500_nm": 50}, "ground_state": {"method": "r²SCAN", "program": "dft", "energy_above_hull_meV_per_atom": 46, "magnetic_order": "none"}, "notes_on_the_results": {"notes": ["The free electrons' plasma energy is 2.12 eV (2.4 along b, 2.1 nearly perpendicular to the bc plane and 1.8 at 5° from c). The plasmon is given for light polarised in the direction in which the crystal conducts best. That polarisation's ε₁ first rises through zero at 1.04 eV, but with an ε₂ of 37 that is too damped to count as a plasmon. The lowest zero that is sharp, or has little loss, is the plasmon at 10.63 eV.", "For light polarised in the direction in which the crystal conducts best, the ε₂ of the transitions between bands is already over 1 at 0.3 eV, the lowest energy that is looked at, so no onset is given. A clear window, in which it stays under 1 just above the plasmon, is looked for only where the plasmon lies under 5 eV.", "At 633 nm, depending on the polarisation, the reflectance runs from 62 to 64%, a contrast of 2 points.", "The absorption of a small sphere of it in water has no strong, clear peak between 0.5 and 5 eV, but rises to 94 μm² per μm³ by 5 eV. The sphere's plasmon needs ε₁ near −3.5 and a small ε₂.", "From 0.3 eV, the lowest energy that is looked at, to 1.46 eV, ε₁ is negative for one polarisation and positive for another. But to count as hyperbolic it has to be larger in size than ε₂ in both, and no such range is 0.05 eV wide. Within that stretch it comes nearest at 0.52 eV, where ε is −18 + 87i along b and 18 + 87i nearly perpendicular to the ab plane."]}, "run_times": {"this_property": ["r²SCAN single point with independent-particle optics (11 atoms, 200 k-points, 100-point k-mesh for the optics, 254 bands, k·p interpolation between the k-points): 1.9 min on 16 vCPUs (Intel Xeon)."]}}